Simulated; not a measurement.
{"material": "amorphous Ca₀.₈Ta₀.₂O₁.₃ on GaN", "family": "amorphous insulators on GaN and silicon carbide", "design": {"channel": "GaN", "host": "Ca", "guest": "Ta", "share": 0.2, "nitrogen": 0}, "what": "one periodic stack of amorphous Ca₀.₈Ta₀.₂O₁.₃ and GaN(0001), with two interfaces", "formula": "Ca40Ga120Ta10H18N120O74", "method": "Quenched from the melt with the learned potential PET-MAD, and partly relaxed in r²SCAN with the channel's inner planes held. The barriers use this stack's line-up, HSE06 edges for the channel, and dielectric-dependent PBE0 edges for the vibrating glass. The channel is two mirrored halves, whose backs are capped with hydrogen and face each other across a gap.", "check_against_measurements": {"summary": "Barriers for holes were compared with 18 photoemission values from three groups, mostly of simple oxides on GaN. A change of insulator within one group's values was 0.63 eV off, against 1.03 eV for predicting no change, but among the metal oxides alone it was hardly better than predicting no change. Barriers for electrons failed the same check (1.6 eV off, no better than no change), and oxynitrides, the interface's own dipole and the other properties are unchecked.", "properties": {"barrier for holes": {"bar": "missed, with an error in a change of 0.63 eV, where 0.5 was allowed and predicting no change gives 1.03", "least_change_taken_as_resolved": "0.65 eV"}}, "failed": {"barrier for electrons": "an error in a change of 1.63 eV, against a bar of 0.50 and 1.60 for predicting no change"}}, "known_limit": "Against 12 measured cases on GaN and SiC, ten of this method's conduction edges were within about 0.8 eV, as often high as low. MgO's was about 3 eV too low, and that of an oxide of Al and Ti 1.5 eV too high. So a change in the barrier for electrons between insulators was no better than predicting none.", "caveats": ["By our own rule, a cell is partly crystallised if its cations' strongest Bragg peak is over half a perfect crystal's. Glassy ones have 0.15 to 0.4 of it, and some lie between.", "The hybrid's gaps of these glasses can miss those of real films by about 2 eV either way. Silica's is 9.9 eV against a measured 8.9 (Afanas'ev and Stesmans, 2000), and MgO's barriers on GaN are 2.3 eV for holes and 0.1 for electrons, against a measured 1.2 and 2.8 (Supardan and colleagues, 2019)."], "quench_ps": 13.8, "partly_crystallised": false, "strongest_bragg_peak_of_the_cations": 0.321, "barriers_ev": {"electrons": 2.058, "holes": 0.276}, "r2scan_gap_at_one_k_point_ev": 1.477, "largest_force_left_ev_angstrom": 0.238, "structure_from_learned_potential": {"lattice_angstrom": [[9.567, 5.524, 0.0], [-9.567, 5.524, 0.0], [0.0, 0.0, 51.498]], "sites_fractional": [["Ga", 0.0011, 0.4969, 0.5473], ["Ga", 0.1681, 0.8353, 0.5474], ["Ga", 0.9969, 0.002, 0.547], ["Ga", 0.1695, 0.3373, 0.5338], ["Ga", 0.3343, 0.6735, 0.5439], ["Ga", 0.3352, 0.1671, 0.5473], ["Ga", 0.4928, 0.4981, 0.5455], ["Ga", 0.6616, 0.8274, 0.545], ["Ga", 0.5201, 0.0054, 0.5447], ["Ga", 0.6638, 0.3341, 0.5479], ["Ga", 0.8337, 0.6666, 0.5385], ["Ga", 0.8334, 0.1649, 0.5473], ["N", 0.1626, 0.6667, 0.5332], ["N", 0.3398, 0.0011, 0.5342], ["N", 0.1679, 0.1663, 0.5326], ["N", 0.3348, 0.507, 0.5303], ["N", 0.5022, 0.833, 0.5309], ["N", 0.4982, 0.3341, 0.5334], ["N", 0.6635, 0.6606, 0.5318], ["N", 0.8295, 0.9967, 0.5332], ["N", 0.6775, 0.1788, 0.5321], ["N", 0.8347, 0.4991, 0.5335], ["N", 0.0015, 0.8373, 0.5332], ["N", 0.9989, 0.3326, 0.5317], ["Ga", 0.1657, 0.6667, 0.4952], ["Ga", 0.335, 0.0, 0.4958], ["Ga", 0.1673, 0.163, 0.4938], ["Ga", 0.3368, 0.5041, 0.4927], ["Ga", 0.5006, 0.8341, 0.4939], ["Ga", 0.5, 0.3329, 0.4954], ["Ga", 0.6649, 0.6662, 0.4937], ["Ga", 0.8326, 1.0, 0.4953], ["Ga", 0.6681, 0.1685, 0.4948], ["Ga", 0.8329, 0.4972, 0.4946], ["Ga", 0.0024, 0.8355, 0.4944], ["Ga", 0.9957, 0.3329, 0.4936], ["N", 0.0, 0.5, 0.482], ["N", 0.1667, 0.8333, 0.482], ["N", 0.0, 0.0, 0.482], ["N", 0.1667, 0.3333, 0.482], ["N", 0.3333, 0.6667, 0.482], ["N", 0.3333, 0.1667, 0.482], ["N", 0.5, 0.5, 0.482], ["N", 0.6667, 0.8333, 0.482], ["N", 0.5, 0.0, 0.482], ["N", 0.6667, 0.3333, 0.482], ["N", 0.8333, 0.6667, 0.482], ["N", 0.8333, 0.1667, 0.482], ["Ga", 0.0, 0.5, 0.444], ["Ga", 0.1667, 0.8333, 0.444], ["Ga", 0.0, 0.0, 0.444], ["Ga", 0.1667, 0.3333, 0.444], ["Ga", 0.3333, 0.6667, 0.444], ["Ga", 0.3333, 0.1667, 0.444], ["Ga", 0.5, 0.5, 0.444], ["Ga", 0.6667, 0.8333, 0.444], ["Ga", 0.5, 0.0, 0.444], ["Ga", 0.6667, 0.3333, 0.444], ["Ga", 0.8333, 0.6667, 0.444], ["Ga", 0.8333, 0.1667, 0.444], ["N", 0.1667, 0.6667, 0.4315], ["N", 0.3333, 1.0, 0.4315], ["N", 0.1667, 0.1667, 0.4315], ["N", 0.3333, 0.5, 0.4315], ["N", 0.5, 0.8333, 0.4315], ["N", 0.5, 0.3333, 0.4315], ["N", 0.6667, 0.6667, 0.4315], ["N", 0.8333, 1.0, 0.4315], ["N", 0.6667, 0.1667, 0.4315], ["N", 0.8333, 0.5, 0.4315], ["N", 0.0, 0.8333, 0.4315], ["N", 1.0, 0.3333, 0.4315], ["Ga", 0.1667, 0.6667, 0.3935], ["Ga", 0.3333, 1.0, 0.3935], ["Ga", 0.1667, 0.1667, 0.3935], ["Ga", 0.3333, 0.5, 0.3935], ["Ga", 0.5, 0.8333, 0.3935], ["Ga", 0.5, 0.3333, 0.3935], ["Ga", 0.6667, 0.6667, 0.3935], ["Ga", 0.8333, 1.0, 0.3935], ["Ga", 0.6667, 0.1667, 0.3935], ["Ga", 0.8333, 0.5, 0.3935], ["Ga", 0.0, 0.8333, 0.3935], ["Ga", 1.0, 0.3333, 0.3935], ["N", 0.0, 0.5, 0.3811], ["N", 0.1667, 0.8333, 0.3811], ["N", 0.0, 0.0, 0.3811], ["N", 0.1667, 0.3333, 0.3811], ["N", 0.3333, 0.6667, 0.3811], ["N", 0.3333, 0.1667, 0.3811], ["N", 0.5, 0.5, 0.3811], ["N", 0.6667, 0.8333, 0.3811], ["N", 0.5, 0.0, 0.3811], ["N", 0.6667, 0.3333, 0.3811], ["N", 0.8333, 0.6667, 0.3811], ["N", 0.8333, 0.1667, 0.3811], ["Ga", 0.0, 0.5, 0.3431], ["Ga", 0.1667, 0.8333, 0.3431], ["Ga", 0.0, 0.0, 0.3431], ["Ga", 0.1667, 0.3333, 0.3431], ["Ga", 0.3333, 0.6667, 0.3431], ["Ga", 0.3333, 0.1667, 0.3431], ["Ga", 0.5, 0.5, 0.3431], ["Ga", 0.6667, 0.8333, 0.3431], ["Ga", 0.5, 0.0, 0.3431], ["Ga", 0.6667, 0.3333, 0.3431], ["Ga", 0.8333, 0.6667, 0.3431], ["Ga", 0.8333, 0.1667, 0.3431], ["N", 0.1667, 0.6667, 0.3307], ["N", 0.3333, 1.0, 0.3307], ["N", 0.1667, 0.1667, 0.3307], ["N", 0.3333, 0.5, 0.3307], ["N", 0.5, 0.8333, 0.3307], ["N", 0.5, 0.3333, 0.3307], ["N", 0.6667, 0.6667, 0.3307], ["N", 0.8333, 1.0, 0.3307], ["N", 0.6667, 0.1667, 0.3307], ["N", 0.8333, 0.5, 0.3307], ["N", 0.0, 0.8333, 0.3307], ["N", 1.0, 0.3333, 0.3307], ["H", 0.3333, 1.0, 0.3109], ["H", 0.1667, 0.1667, 0.3109], ["H", 0.3333, 0.5, 0.3109], ["H", 0.5, 0.8333, 0.3109], ["H", 0.6667, 0.6667, 0.3109], ["H", 0.6667, 0.1667, 0.3109], ["H", 0.8333, 0.5, 0.3109], ["H", 0.0, 0.8333, 0.3109], ["H", 1.0, 0.3333, 0.3109], ["Ga", 0.9928, 0.4966, 0.9999], ["Ga", 0.1626, 0.8307, 0.0072], ["Ga", 0.0094, 0.0001, 0.9984], ["Ga", 0.1634, 0.3313, 0.9972], ["Ga", 0.3337, 0.6683, 0.9973], ["Ga", 0.3353, 0.1672, 0.0067], ["Ga", 0.4971, 0.4986, 0.9983], ["Ga", 0.6683, 0.838, 0.9973], ["Ga", 0.4934, 0.9965, 0.9974], ["Ga", 0.6722, 0.3419, 0.998], ["Ga", 0.8333, 0.666, 0.9983], ["Ga", 0.8328, 0.1684, 0.0074], ["N", 0.1646, 0.664, 0.012], ["N", 0.3302, 0.9979, 0.0142], ["N", 0.169, 0.1692, 0.0127], ["N", 0.3283, 0.4994, 0.0114], ["N", 0.4992, 0.8353, 0.0115], ["N", 0.5029, 0.3334, 0.0125], ["N", 0.6668, 0.6684, 0.0109], ["N", 0.8403, 0.0029, 0.0119], ["N", 0.6626, 0.1666, 0.0112], ["N", 0.8323, 0.5026, 0.0135], ["N", 0.9969, 0.8322, 0.0133], ["N", 0.0011, 0.3347, 0.0134], ["Ga", 0.1671, 0.6641, 0.0507], ["Ga", 0.3345, 0.9998, 0.0522], ["Ga", 0.1651, 0.1675, 0.0508], ["Ga", 0.3328, 0.5, 0.0492], ["Ga", 0.4999, 0.833, 0.0493], ["Ga", 0.5027, 0.3361, 0.0508], ["Ga", 0.6667, 0.6669, 0.0491], ["Ga", 0.8335, 0.9977, 0.0505], ["Ga", 0.6639, 0.167, 0.0504], ["Ga", 0.8333, 0.5008, 0.0504], ["Ga", 0.9972, 0.8326, 0.0512], ["Ga", 0.0025, 0.3354, 0.0511], ["N", 0.0, 0.5, 0.0629], ["N", 0.1667, 0.8333, 0.0629], ["N", 0.0, 0.0, 0.0629], ["N", 0.1667, 0.3333, 0.0629], ["N", 0.3333, 0.6667, 0.0629], ["N", 0.3333, 0.1667, 0.0629], ["N", 0.5, 0.5, 0.0629], ["N", 0.6667, 0.8333, 0.0629], ["N", 0.5, 0.0, 0.0629], ["N", 0.6667, 0.3333, 0.0629], ["N", 0.8333, 0.6667, 0.0629], ["N", 0.8333, 0.1667, 0.0629], ["Ga", 0.0, 0.5, 0.1009], ["Ga", 0.1667, 0.8333, 0.1009], ["Ga", 0.0, 0.0, 0.1009], ["Ga", 0.1667, 0.3333, 0.1009], ["Ga", 0.3333, 0.6667, 0.1009], ["Ga", 0.3333, 0.1667, 0.1009], ["Ga", 0.5, 0.5, 0.1009], ["Ga", 0.6667, 0.8333, 0.1009], ["Ga", 0.5, 0.0, 0.1009], ["Ga", 0.6667, 0.3333, 0.1009], ["Ga", 0.8333, 0.6667, 0.1009], ["Ga", 0.8333, 0.1667, 0.1009], ["N", 0.1667, 0.6667, 0.1133], ["N", 0.3333, 1.0, 0.1133], ["N", 0.1667, 0.1667, 0.1133], ["N", 0.3333, 0.5, 0.1133], ["N", 0.5, 0.8333, 0.1133], ["N", 0.5, 0.3333, 0.1133], ["N", 0.6667, 0.6667, 0.1133], ["N", 0.8333, 1.0, 0.1133], ["N", 0.6667, 0.1667, 0.1133], ["N", 0.8333, 0.5, 0.1133], ["N", 0.0, 0.8333, 0.1133], ["N", 1.0, 0.3333, 0.1133], ["Ga", 0.1667, 0.6667, 0.1513], ["Ga", 0.3333, 1.0, 0.1513], ["Ga", 0.1667, 0.1667, 0.1513], ["Ga", 0.3333, 0.5, 0.1513], ["Ga", 0.5, 0.8333, 0.1513], ["Ga", 0.5, 0.3333, 0.1513], ["Ga", 0.6667, 0.6667, 0.1513], ["Ga", 0.8333, 1.0, 0.1513], ["Ga", 0.6667, 0.1667, 0.1513], ["Ga", 0.8333, 0.5, 0.1513], ["Ga", 0.0, 0.8333, 0.1513], ["Ga", 1.0, 0.3333, 0.1513], ["N", 0.0, 0.5, 0.1637], ["N", 0.1667, 0.8333, 0.1637], ["N", 0.0, 0.0, 0.1637], ["N", 0.1667, 0.3333, 0.1637], ["N", 0.3333, 0.6667, 0.1637], ["N", 0.3333, 0.1667, 0.1637], ["N", 0.5, 0.5, 0.1637], ["N", 0.6667, 0.8333, 0.1637], ["N", 0.5, 0.0, 0.1637], ["N", 0.6667, 0.3333, 0.1637], ["N", 0.8333, 0.6667, 0.1637], ["N", 0.8333, 0.1667, 0.1637], ["Ga", 0.0, 0.5, 0.2017], ["Ga", 0.1667, 0.8333, 0.2017], ["Ga", 0.0, 0.0, 0.2017], ["Ga", 0.1667, 0.3333, 0.2017], ["Ga", 0.3333, 0.6667, 0.2017], ["Ga", 0.3333, 0.1667, 0.2017], ["Ga", 0.5, 0.5, 0.2017], ["Ga", 0.6667, 0.8333, 0.2017], ["Ga", 0.5, 0.0, 0.2017], ["Ga", 0.6667, 0.3333, 0.2017], ["Ga", 0.8333, 0.6667, 0.2017], ["Ga", 0.8333, 0.1667, 0.2017], ["N", 0.1667, 0.6667, 0.2142], ["N", 0.3333, 1.0, 0.2142], ["N", 0.1667, 0.1667, 0.2142], ["N", 0.3333, 0.5, 0.2142], ["N", 0.5, 0.8333, 0.2142], ["N", 0.5, 0.3333, 0.2142], ["N", 0.6667, 0.6667, 0.2142], ["N", 0.8333, 1.0, 0.2142], ["N", 0.6667, 0.1667, 0.2142], ["N", 0.8333, 0.5, 0.2142], ["N", 0.0, 0.8333, 0.2142], ["N", 1.0, 0.3333, 0.2142], ["H", 0.3333, 1.0, 0.234], ["H", 0.1667, 0.1667, 0.234], ["H", 0.3333, 0.5, 0.234], ["H", 0.5, 0.8333, 0.234], ["H", 0.6667, 0.6667, 0.234], ["H", 0.6667, 0.1667, 0.234], ["H", 0.8333, 0.5, 0.234], ["H", 0.0, 0.8333, 0.234], ["H", 1.0, 0.3333, 0.234], ["O", 0.1693, 0.8417, 0.5829], ["Ca", 0.4412, 0.8644, 0.713], ["Ta", 0.5632, 0.1917, 0.8332], ["O", 0.196, 0.5677, 0.7619], ["O", 0.4754, 0.4754, 0.9642], ["Ta", 0.6026, 0.457, 0.6791], ["Ca", 0.112, 0.2658, 0.5913], ["O", 0.7626, 0.1269, 0.9242], ["O", 0.6633, 0.0577, 0.7212], ["O", 0.0338, 0.9956, 0.9641], ["Ca", 0.3548, 0.0928, 0.6703], ["Ca", 0.8931, 0.0729, 0.9492], ["Ta", 0.115, 0.571, 0.672], ["O", 0.9649, 0.3823, 0.812], ["O", 0.3507, 0.4552, 0.7705], ["Ca", 0.3245, 0.4336, 0.6508], ["Ca", 0.7879, 0.9709, 0.6038], ["O", 0.581, 0.0202, 0.578], ["Ca", 0.5115, 0.6636, 0.942], ["O", 0.1838, 0.2309, 0.6277], ["Ca", 0.3096, 0.8445, 0.9358], ["O", 0.8923, 0.1456, 0.6958], ["O", 0.3771, 0.0456, 0.8402], ["O", 0.9982, 0.471, 0.5823], ["O", 0.4614, 0.6948, 0.7354], ["O", 0.6558, 0.3438, 0.5833], ["O", 0.5335, 0.565, 0.6265], ["O", 0.0514, 0.6362, 0.6443], ["O", 0.3228, 0.9661, 0.6347], ["O", 0.2053, 0.6272, 0.8658], ["Ca", 0.042, 0.6872, 0.8846], ["Ta", 0.4024, 0.6485, 0.7694], ["O", 0.0061, 0.5251, 0.7006], ["O", 0.5788, 0.7599, 0.9013], ["O", 0.4852, 0.3227, 0.6545], ["O", 0.8178, 0.6312, 0.9124], ["Ta", 0.861, 0.5213, 0.9401], ["Ca", 0.3689, 0.0525, 0.8879], ["O", 0.4377, 0.2292, 0.9143], ["Ca", 0.1451, 0.7128, 0.7803], ["Ca", 0.8135, 0.8191, 0.7738], ["O", 0.8931, 0.9078, 0.639], ["O", 0.3263, 0.4893, 0.9176], ["O", 0.8719, 0.9604, 0.8149], ["Ca", 0.4075, 0.8284, 0.6467], ["O", 0.1238, 0.4068, 0.6687], ["Ca", 0.8039, 0.2965, 0.6037], ["O", 0.2433, 0.4516, 0.8241], ["O", 0.5857, 0.4041, 0.7142], ["O", 0.6065, 0.3536, 0.8148], ["Ca", 0.1171, 0.3652, 0.7813], ["Ca", 0.5895, 0.1788, 0.9373], ["O", 0.9159, 0.9568, 0.7348], ["Ca", 0.3953, 0.0045, 0.5943], ["Ca", 0.8572, 0.5421, 0.8173], ["Ca", 0.42, 0.4617, 0.7264], ["Ta", 0.7278, 0.1132, 0.677], ["O", 0.8758, 0.6712, 0.9638], ["Ca", 0.8231, 0.2676, 0.8882], ["O", 0.8991, 0.696, 0.8517], ["Ca", 0.9855, 0.7941, 0.6603], ["O", 0.9539, 0.2387, 0.7498], ["O", 0.7639, 0.3749, 0.9158], ["Ca", 0.671, 0.7545, 0.6549], ["Ca", 0.1397, 0.0077, 0.6108], ["O", 0.6465, 0.2245, 0.6817], ["Ca", 0.0036, 0.87, 0.825], ["Ca", 0.397, 0.5953, 0.8786], ["Ca", 0.4889, 0.3579, 0.6062], ["Ca", 0.1531, 0.4881, 0.9406], ["Ca", 0.5743, 0.2014, 0.7242], ["O", 0.3659, 0.0348, 0.7146], ["O", 0.5774, 0.8276, 0.6238], ["O", 0.9479, 0.7327, 0.7897], ["Ta", 0.1108, 0.4879, 0.8382], ["O", 0.4365, 0.4889, 0.5795], ["O", 0.6543, 0.1049, 0.8195], ["O", 0.7684, 0.611, 0.6685], ["O", 0.0053, 0.0259, 0.5817], ["Ta", 0.824, 0.0616, 0.7382], ["O", 0.3135, 0.6095, 0.6267], ["Ca", 0.9707, 0.8489, 0.9306], ["O", 0.1705, 0.8881, 0.9062], ["O", 0.9998, 0.3409, 0.8615], ["Ta", 0.6773, 0.9599, 0.9024], ["O", 0.8436, 0.9425, 0.9117], ["O", 0.8805, 0.1816, 0.5817], ["O", 0.6944, 0.3734, 0.9635], ["O", 0.4424, 0.0124, 0.9652], ["O", 0.1143, 0.6536, 0.8215], ["O", 0.6429, 0.7752, 0.5791], ["O", 0.1228, 0.2953, 0.963], ["O", 0.042, 0.5993, 0.9239], ["Ca", 0.3465, 0.8067, 0.8352], ["Ta", 0.4784, 0.6627, 0.6025], ["Ca", 0.1539, 0.6523, 0.6036], ["O", 0.287, 0.7189, 0.6827], ["Ca", 0.6051, 0.4109, 0.8932], ["O", 0.3456, 0.6862, 0.5792], ["O", 0.5024, 0.5491, 0.6828], ["O", 0.686, 0.8713, 0.9631], ["O", 0.3864, 0.7924, 0.7893], ["O", 0.7404, 0.044, 0.8705], ["Ca", 0.1561, 0.0625, 0.7181], ["Ca", 0.7432, 0.7243, 0.8774], ["Ca", 0.8721, 0.1521, 0.833], ["O", 0.2261, 0.2854, 0.7136], ["O", 0.7298, 0.9742, 0.7676], ["O", 0.5511, 0.5265, 0.8648], ["O", 0.9687, 0.4678, 0.9655], ["O", 0.5914, 0.9232, 0.6753], ["O", 0.3247, 0.6794, 0.9621], ["Ca", 0.4894, 0.5361, 0.8236], ["O", 0.4955, 0.7355, 0.84], ["O", 0.6328, 0.2548, 0.8661], ["Ca", 0.0251, 0.1255, 0.6601], ["O", 0.1246, 0.0054, 0.6771], ["Ca", 0.0713, 0.356, 0.7138], ["Ca", 0.6282, 0.8868, 0.8088], ["Ca", 0.3201, 0.3118, 0.9381], ["O", 0.3272, 0.1633, 0.583], ["O", 0.8026, 0.154, 0.6435], ["O", 0.4972, 0.963, 0.9077], ["O", 0.5785, 0.6879, 0.7869]]}, "structure_after_r2scan": {"lattice_angstrom": [[9.567, 5.524, 0.0], [-9.567, 5.524, 0.0], [0.0, 0.0, 51.498]], "sites_fractional": [["Ga", 0.9967, 0.4967, 0.5466], ["Ga", 0.1711, 0.8363, 0.5468], ["Ga", 0.9944, 0.9936, 0.5476], ["Ga", 0.1656, 0.3349, 0.5353], ["Ga", 0.3335, 0.6667, 0.5435], ["Ga", 0.3307, 0.1695, 0.5458], ["Ga", 0.494, 0.496, 0.5462], ["Ga", 0.659, 0.8232, 0.5456], ["Ga", 0.5182, 0.9973, 0.5455], ["Ga", 0.6582, 0.3262, 0.5483], ["Ga", 0.8319, 0.6636, 0.5388], ["Ga", 0.8376, 0.1632, 0.5477], ["N", 0.1635, 0.6655, 0.533], ["N", 0.3416, 0.0037, 0.534], ["N", 0.1603, 0.1623, 0.5323], ["N", 0.334, 0.5005, 0.5306], ["N", 0.5004, 0.8279, 0.5308], ["N", 0.498, 0.3331, 0.5329], ["N", 0.6627, 0.659, 0.5319], ["N", 0.8286, 0.9924, 0.5336], ["N", 0.6764, 0.1719, 0.533], ["N", 0.8279, 0.4939, 0.5333], ["N", 0.0011, 0.8325, 0.5329], ["N", 0.9972, 0.3327, 0.5317], ["Ga", 0.1659, 0.6668, 0.4952], ["Ga", 0.3357, 0.0006, 0.4958], ["Ga", 0.1661, 0.1633, 0.4939], ["Ga", 0.3362, 0.5027, 0.4931], ["Ga", 0.5006, 0.8337, 0.494], ["Ga", 0.5005, 0.3334, 0.4953], ["Ga", 0.6646, 0.666, 0.494], ["Ga", 0.8324, 0.9993, 0.4956], ["Ga", 0.6681, 0.1677, 0.4955], ["Ga", 0.8318, 0.4967, 0.4947], ["Ga", 0.0021, 0.835, 0.4945], ["Ga", 0.9961, 0.3329, 0.4938], ["N", 0.0, 0.5, 0.482], ["N", 0.1667, 0.8333, 0.482], ["N", 0.0, 0.0, 0.482], ["N", 0.1667, 0.3333, 0.482], ["N", 0.3333, 0.6667, 0.482], ["N", 0.3333, 0.1667, 0.482], ["N", 0.5, 0.5, 0.482], ["N", 0.6667, 0.8333, 0.482], ["N", 0.5, 0.0, 0.482], ["N", 0.6667, 0.3333, 0.482], ["N", 0.8333, 0.6667, 0.482], ["N", 0.8333, 0.1667, 0.482], ["Ga", 0.0, 0.5, 0.444], ["Ga", 0.1667, 0.8333, 0.444], ["Ga", 0.0, 0.0, 0.444], ["Ga", 0.1667, 0.3333, 0.444], ["Ga", 0.3333, 0.6667, 0.444], ["Ga", 0.3333, 0.1667, 0.444], ["Ga", 0.5, 0.5, 0.444], ["Ga", 0.6667, 0.8333, 0.444], ["Ga", 0.5, 0.0, 0.444], ["Ga", 0.6667, 0.3333, 0.444], ["Ga", 0.8333, 0.6667, 0.444], ["Ga", 0.8333, 0.1667, 0.444], ["N", 0.1667, 0.6667, 0.4315], ["N", 0.3333, 1.0, 0.4315], ["N", 0.1667, 0.1667, 0.4315], ["N", 0.3333, 0.5, 0.4315], ["N", 0.5, 0.8333, 0.4315], ["N", 0.5, 0.3333, 0.4315], ["N", 0.6667, 0.6667, 0.4315], ["N", 0.8333, 1.0, 0.4315], ["N", 0.6667, 0.1667, 0.4315], ["N", 0.8333, 0.5, 0.4315], ["N", 0.0, 0.8333, 0.4315], ["N", 1.0, 0.3333, 0.4315], ["Ga", 0.1667, 0.6667, 0.3935], ["Ga", 0.3333, 1.0, 0.3935], ["Ga", 0.1667, 0.1667, 0.3935], ["Ga", 0.3333, 0.5, 0.3935], ["Ga", 0.5, 0.8333, 0.3935], ["Ga", 0.5, 0.3333, 0.3935], ["Ga", 0.6667, 0.6667, 0.3935], ["Ga", 0.8333, 1.0, 0.3935], ["Ga", 0.6667, 0.1667, 0.3935], ["Ga", 0.8333, 0.5, 0.3935], ["Ga", 0.0, 0.8333, 0.3935], ["Ga", 1.0, 0.3333, 0.3935], ["N", 0.0, 0.5, 0.3811], ["N", 0.1667, 0.8333, 0.3811], ["N", 0.0, 0.0, 0.3811], ["N", 0.1667, 0.3333, 0.3811], ["N", 0.3333, 0.6667, 0.3811], ["N", 0.3333, 0.1667, 0.3811], ["N", 0.5, 0.5, 0.3811], ["N", 0.6667, 0.8333, 0.3811], ["N", 0.5, 0.0, 0.3811], ["N", 0.6667, 0.3333, 0.3811], ["N", 0.8333, 0.6667, 0.3811], ["N", 0.8333, 0.1667, 0.3811], ["Ga", 0.0, 0.5, 0.3431], ["Ga", 0.1667, 0.8333, 0.3431], ["Ga", 0.0, 0.0, 0.3431], ["Ga", 0.1667, 0.3333, 0.3431], ["Ga", 0.3333, 0.6667, 0.3431], ["Ga", 0.3333, 0.1667, 0.3431], ["Ga", 0.5, 0.5, 0.3431], ["Ga", 0.6667, 0.8333, 0.3431], ["Ga", 0.5, 0.0, 0.3431], ["Ga", 0.6667, 0.3333, 0.3431], ["Ga", 0.8333, 0.6667, 0.3431], ["Ga", 0.8333, 0.1667, 0.3431], ["N", 0.1667, 0.6667, 0.3307], ["N", 0.3333, 1.0, 0.3307], ["N", 0.1667, 0.1667, 0.3307], ["N", 0.3333, 0.5, 0.3307], ["N", 0.5, 0.8333, 0.3307], ["N", 0.5, 0.3333, 0.3307], ["N", 0.6667, 0.6667, 0.3307], ["N", 0.8333, 1.0, 0.3307], ["N", 0.6667, 0.1667, 0.3307], ["N", 0.8333, 0.5, 0.3307], ["N", 0.0, 0.8333, 0.3307], ["N", 1.0, 0.3333, 0.3307], ["H", 0.3333, 1.0, 0.3109], ["H", 0.1667, 0.1667, 0.3109], ["H", 0.3333, 0.5, 0.3109], ["H", 0.5, 0.8333, 0.3109], ["H", 0.6667, 0.6667, 0.3109], ["H", 0.6667, 0.1667, 0.3109], ["H", 0.8333, 0.5, 0.3109], ["H", 0.0, 0.8333, 0.3109], ["H", 1.0, 0.3333, 0.3109], ["Ga", 0.9964, 0.5042, 0.9986], ["Ga", 0.1646, 0.8321, 0.0066], ["Ga", 0.0109, 0.0013, 0.9987], ["Ga", 0.1639, 0.3331, 0.9971], ["Ga", 0.3362, 0.6685, 0.9971], ["Ga", 0.3365, 0.1675, 0.006], ["Ga", 0.498, 0.4973, 0.9979], ["Ga", 0.6693, 0.8382, 0.9971], ["Ga", 0.4952, 0.998, 0.9986], ["Ga", 0.6756, 0.3407, 0.9987], ["Ga", 0.8328, 0.665, 0.9973], ["Ga", 0.8338, 0.1697, 0.0073], ["N", 0.1689, 0.6669, 0.0121], ["N", 0.3308, 0.999, 0.0145], ["N", 0.1707, 0.1714, 0.0127], ["N", 0.3303, 0.4993, 0.0112], ["N", 0.501, 0.8355, 0.0116], ["N", 0.5054, 0.3334, 0.0123], ["N", 0.667, 0.6681, 0.0107], ["N", 0.8414, 0.004, 0.0119], ["N", 0.6638, 0.1662, 0.0121], ["N", 0.8351, 0.5046, 0.0133], ["N", 0.9972, 0.8313, 0.0129], ["N", 0.0011, 0.3389, 0.0124], ["Ga", 0.1676, 0.6646, 0.0504], ["Ga", 0.3342, 0.9999, 0.0521], ["Ga", 0.1657, 0.1679, 0.0505], ["Ga", 0.3332, 0.5001, 0.049], ["Ga", 0.5, 0.8328, 0.0493], ["Ga", 0.5028, 0.336, 0.0505], ["Ga", 0.6668, 0.6668, 0.0488], ["Ga", 0.8335, 0.9978, 0.0504], ["Ga", 0.664, 0.1668, 0.0506], ["Ga", 0.834, 0.5014, 0.0501], ["Ga", 0.9971, 0.8321, 0.0507], ["Ga", 0.0028, 0.3366, 0.0506], ["N", 0.0, 0.5, 0.0629], ["N", 0.1667, 0.8333, 0.0629], ["N", 0.0, 0.0, 0.0629], ["N", 0.1667, 0.3333, 0.0629], ["N", 0.3333, 0.6667, 0.0629], ["N", 0.3333, 0.1667, 0.0629], ["N", 0.5, 0.5, 0.0629], ["N", 0.6667, 0.8333, 0.0629], ["N", 0.5, 0.0, 0.0629], ["N", 0.6667, 0.3333, 0.0629], ["N", 0.8333, 0.6667, 0.0629], ["N", 0.8333, 0.1667, 0.0629], ["Ga", 0.0, 0.5, 0.1009], ["Ga", 0.1667, 0.8333, 0.1009], ["Ga", 0.0, 0.0, 0.1009], ["Ga", 0.1667, 0.3333, 0.1009], ["Ga", 0.3333, 0.6667, 0.1009], ["Ga", 0.3333, 0.1667, 0.1009], ["Ga", 0.5, 0.5, 0.1009], ["Ga", 0.6667, 0.8333, 0.1009], ["Ga", 0.5, 0.0, 0.1009], ["Ga", 0.6667, 0.3333, 0.1009], ["Ga", 0.8333, 0.6667, 0.1009], ["Ga", 0.8333, 0.1667, 0.1009], ["N", 0.1667, 0.6667, 0.1133], ["N", 0.3333, 1.0, 0.1133], ["N", 0.1667, 0.1667, 0.1133], ["N", 0.3333, 0.5, 0.1133], ["N", 0.5, 0.8333, 0.1133], ["N", 0.5, 0.3333, 0.1133], ["N", 0.6667, 0.6667, 0.1133], ["N", 0.8333, 1.0, 0.1133], ["N", 0.6667, 0.1667, 0.1133], ["N", 0.8333, 0.5, 0.1133], ["N", 0.0, 0.8333, 0.1133], ["N", 1.0, 0.3333, 0.1133], ["Ga", 0.1667, 0.6667, 0.1513], ["Ga", 0.3333, 1.0, 0.1513], ["Ga", 0.1667, 0.1667, 0.1513], ["Ga", 0.3333, 0.5, 0.1513], ["Ga", 0.5, 0.8333, 0.1513], ["Ga", 0.5, 0.3333, 0.1513], ["Ga", 0.6667, 0.6667, 0.1513], ["Ga", 0.8333, 1.0, 0.1513], ["Ga", 0.6667, 0.1667, 0.1513], ["Ga", 0.8333, 0.5, 0.1513], ["Ga", 0.0, 0.8333, 0.1513], ["Ga", 1.0, 0.3333, 0.1513], ["N", 0.0, 0.5, 0.1637], ["N", 0.1667, 0.8333, 0.1637], ["N", 0.0, 0.0, 0.1637], ["N", 0.1667, 0.3333, 0.1637], ["N", 0.3333, 0.6667, 0.1637], ["N", 0.3333, 0.1667, 0.1637], ["N", 0.5, 0.5, 0.1637], ["N", 0.6667, 0.8333, 0.1637], ["N", 0.5, 0.0, 0.1637], ["N", 0.6667, 0.3333, 0.1637], ["N", 0.8333, 0.6667, 0.1637], ["N", 0.8333, 0.1667, 0.1637], ["Ga", 0.0, 0.5, 0.2017], ["Ga", 0.1667, 0.8333, 0.2017], ["Ga", 0.0, 0.0, 0.2017], ["Ga", 0.1667, 0.3333, 0.2017], ["Ga", 0.3333, 0.6667, 0.2017], ["Ga", 0.3333, 0.1667, 0.2017], ["Ga", 0.5, 0.5, 0.2017], ["Ga", 0.6667, 0.8333, 0.2017], ["Ga", 0.5, 0.0, 0.2017], ["Ga", 0.6667, 0.3333, 0.2017], ["Ga", 0.8333, 0.6667, 0.2017], ["Ga", 0.8333, 0.1667, 0.2017], ["N", 0.1667, 0.6667, 0.2142], ["N", 0.3333, 1.0, 0.2142], ["N", 0.1667, 0.1667, 0.2142], ["N", 0.3333, 0.5, 0.2142], ["N", 0.5, 0.8333, 0.2142], ["N", 0.5, 0.3333, 0.2142], ["N", 0.6667, 0.6667, 0.2142], ["N", 0.8333, 1.0, 0.2142], ["N", 0.6667, 0.1667, 0.2142], ["N", 0.8333, 0.5, 0.2142], ["N", 0.0, 0.8333, 0.2142], ["N", 1.0, 0.3333, 0.2142], ["H", 0.3333, 1.0, 0.234], ["H", 0.1667, 0.1667, 0.234], ["H", 0.3333, 0.5, 0.234], ["H", 0.5, 0.8333, 0.234], ["H", 0.6667, 0.6667, 0.234], ["H", 0.6667, 0.1667, 0.234], ["H", 0.8333, 0.5, 0.234], ["H", 0.0, 0.8333, 0.234], ["H", 1.0, 0.3333, 0.234], ["O", 0.1837, 0.8509, 0.5818], ["Ca", 0.4572, 0.8914, 0.711], ["Ta", 0.5595, 0.2004, 0.8336], ["O", 0.207, 0.5974, 0.7613], ["O", 0.4772, 0.4666, 0.9638], ["Ta", 0.6279, 0.442, 0.6838], ["Ca", 0.1342, 0.2273, 0.5931], ["O", 0.7693, 0.1387, 0.9255], ["O", 0.6853, 0.082, 0.7201], ["O", 0.0426, 0.0024, 0.9646], ["Ca", 0.3634, 0.0811, 0.6708], ["Ca", 0.8968, 0.076, 0.9496], ["Ta", 0.1791, 0.617, 0.6629], ["O", 0.9733, 0.3914, 0.8107], ["O", 0.357, 0.4773, 0.7685], ["Ca", 0.3323, 0.3992, 0.6603], ["Ca", 0.7973, 0.9575, 0.6036], ["O", 0.5619, 0.9952, 0.5793], ["Ca", 0.5207, 0.6603, 0.9412], ["O", 0.1969, 0.2089, 0.6315], ["Ca", 0.3332, 0.8483, 0.9375], ["O", 0.9078, 0.1622, 0.6935], ["O", 0.3731, 0.0514, 0.8409], ["O", 0.981, 0.482, 0.5813], ["O", 0.4715, 0.7186, 0.7336], ["O", 0.6305, 0.3077, 0.5836], ["O", 0.506, 0.5409, 0.6282], ["O", 0.0932, 0.6876, 0.6399], ["O", 0.344, 0.0, 0.631], ["O", 0.2169, 0.6399, 0.8645], ["Ca", 0.0416, 0.6734, 0.8851], ["Ta", 0.4117, 0.6717, 0.7675], ["O", 0.0693, 0.5979, 0.6912], ["O", 0.5922, 0.7725, 0.9014], ["O", 0.4991, 0.313, 0.6597], ["O", 0.8486, 0.6454, 0.9122], ["Ta", 0.8507, 0.5123, 0.9382], ["Ca", 0.3564, 0.0312, 0.8883], ["O", 0.4063, 0.2056, 0.9139], ["Ca", 0.161, 0.7446, 0.7799], ["Ca", 0.8324, 0.8499, 0.7743], ["O", 0.9046, 0.8948, 0.6399], ["O", 0.3365, 0.491, 0.9164], ["O", 0.8777, 0.9765, 0.8157], ["Ca", 0.4555, 0.8817, 0.64], ["O", 0.1502, 0.4344, 0.6645], ["Ca", 0.8123, 0.2989, 0.6032], ["O", 0.2498, 0.4577, 0.8243], ["O", 0.5939, 0.4118, 0.7202], ["O", 0.6028, 0.3626, 0.8156], ["Ca", 0.1244, 0.3901, 0.7793], ["Ca", 0.5797, 0.1753, 0.9369], ["O", 0.9436, 0.9876, 0.7345], ["Ca", 0.4038, 0.0441, 0.5913], ["Ca", 0.8729, 0.5641, 0.817], ["Ca", 0.4368, 0.4836, 0.7251], ["Ta", 0.7494, 0.1669, 0.6781], ["O", 0.859, 0.664, 0.9624], ["Ca", 0.8296, 0.2973, 0.8912], ["O", 0.915, 0.7111, 0.8523], ["Ca", 0.0021, 0.765, 0.6715], ["O", 0.982, 0.2742, 0.7453], ["O", 0.7133, 0.3746, 0.9163], ["Ca", 0.6836, 0.7168, 0.6531], ["Ca", 0.1173, 0.9521, 0.6159], ["O", 0.7163, 0.3095, 0.6893], ["Ca", 0.0135, 0.8936, 0.8265], ["Ca", 0.4099, 0.6154, 0.8773], ["Ca", 0.4745, 0.3423, 0.6093], ["Ca", 0.1548, 0.4873, 0.9385], ["Ca", 0.5899, 0.2171, 0.7307], ["O", 0.3852, 0.0587, 0.7171], ["O", 0.5996, 0.814, 0.6256], ["O", 0.9636, 0.761, 0.7909], ["Ta", 0.1173, 0.4977, 0.8373], ["O", 0.4513, 0.4888, 0.5806], ["O", 0.6534, 0.1167, 0.8199], ["O", 0.7847, 0.591, 0.669], ["O", 0.0006, 0.9953, 0.5827], ["Ta", 0.8506, 0.092, 0.7366], ["O", 0.3226, 0.6447, 0.6271], ["Ca", 0.9822, 0.8546, 0.9315], ["O", 0.1744, 0.8583, 0.9106], ["O", 0.9941, 0.361, 0.8611], ["Ta", 0.6912, 0.9744, 0.9028], ["O", 0.8567, 0.9549, 0.9123], ["O", 0.8923, 0.1778, 0.5818], ["O", 0.7145, 0.3598, 0.9645], ["O", 0.4434, 0.0154, 0.9665], ["O", 0.1221, 0.6608, 0.8199], ["O", 0.641, 0.7693, 0.5796], ["O", 0.1206, 0.2997, 0.9628], ["O", 0.985, 0.4998, 0.9152], ["Ca", 0.3518, 0.8171, 0.8337], ["Ta", 0.4756, 0.6547, 0.6039], ["Ca", 0.1622, 0.6586, 0.6], ["O", 0.3449, 0.7613, 0.6764], ["Ca", 0.5601, 0.3901, 0.891], ["O", 0.341, 0.6589, 0.5783], ["O", 0.5351, 0.5492, 0.6843], ["O", 0.6872, 0.8704, 0.9629], ["O", 0.4002, 0.8164, 0.7883], ["O", 0.7526, 0.0646, 0.8718], ["Ca", 0.1842, 0.0919, 0.7184], ["Ca", 0.7544, 0.7271, 0.878], ["Ca", 0.8739, 0.1692, 0.8333], ["O", 0.2466, 0.3122, 0.7052], ["O", 0.7609, 0.0134, 0.7671], ["O", 0.559, 0.5417, 0.8638], ["O", 0.0007, 0.5207, 0.9638], ["O", 0.5759, 0.0102, 0.6735], ["O", 0.3331, 0.6747, 0.9618], ["Ca", 0.4973, 0.5543, 0.8219], ["O", 0.5035, 0.7502, 0.8386], ["O", 0.6299, 0.2609, 0.8665], ["Ca", 0.0293, 0.0994, 0.6621], ["O", 0.1356, 0.9934, 0.6804], ["Ca", 0.0894, 0.3885, 0.7073], ["Ca", 0.6364, 0.9054, 0.8076], ["Ca", 0.3105, 0.3057, 0.938], ["O", 0.3099, 0.1795, 0.5808], ["O", 0.8068, 0.1991, 0.6438], ["O", 0.5074, 0.9709, 0.9085], ["O", 0.589, 0.7113, 0.7849]]}, "definitions": "The barrier for holes is the channel's valence edge less the insulator's, and that for electrons is the insulator's conduction edge less the channel's. By our own rule, the glass's valence edge passes over one filled level for every 20 anions, which in oxides usually puts it 0.2 to 0.7 eV under the highest, and with nitrogen can put it further. Its conduction edge passes over up to as many empty levels that are spread over fewer than ten atoms.", "run_times": ["r²SCAN and HSE06 on the channel's crystal (4 atoms): 11 s on 16 vCPUs (Intel Xeon).", "melt, quench and vibrations of the glass with PET-MAD, 6 runs (115 atoms): 1,773 to 2,283 s each on 4 vCPUs (AMD EPYC).", "r²SCAN relaxation of the glass in the DFT code, 6 runs (115 atoms): 332 to 1,734 s each on 16 vCPUs (Intel Xeon).", "levels of the glass in the DFT code, once with HSE06 and twice with dielectric-dependent PBE0, 6 runs (115 atoms): 503 to 662 s each on 16 vCPUs (Intel Xeon).", "melt and quench of the insulator on the channel with PET-MAD, 10 runs (292 atoms): 1,267 to 3,493 s each on 16 vCPUs (AMD EPYC, Intel Xeon).", "r²SCAN relaxation of the stack in the DFT code, 10 runs (382 atoms): 546 to 2,180 s each on 16 vCPUs (Intel Xeon)."]}